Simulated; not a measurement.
{"formula": "KBS4O12Cl4", "space_group": "Cc", "property": "Bader charges", "method": {"name": "r²SCAN, with Bader's analysis of the density", "program": "our DFT code", "known_error": "In our tests on over 100 crystals, our DFT code's and VASP's mean charges of an element differed by 0.01 e in the median, and by about 0.3 e at most, in perchlorates, where our DFT code's match a calculation with all the electrons."}, "notes": ["Sites are numbered by element in the order of the structure's list, and are given only where an element's atoms differ by 0.05 e or more.", "A Bader charge is not an oxidation state: in a salt it's usually smaller, and in an alloy it also counts how the atoms share the space.", "Our own script averages the atoms' charges, and gives any maximum of the density on a bond between two like atoms of a non-metal or metalloid to those atoms.", "The remaining notes are on the crystal's structure and ground state.", "The gap in r²SCAN is typically 20 to 30% too narrow, by our tests."], "values": {"mean_charges_e": {"K": 0.93, "B": 2.45, "S": 3.51, "Cl": -0.21, "O": -1.38}, "charges_of_unlike_sites_e": {"O1": -1.45, "O2": -1.46, "O3": -1.36, "O4": -1.33, "O5": -1.35, "O6": -1.35, "O7": -1.35, "O8": -1.35, "O9": -1.33, "O10": -1.46, "O11": -1.45, "O12": -1.36}, "mean_basin_volumes_Å3": {"K": 20.9, "B": 1.1, "S": 5.1, "Cl": 31.7, "O": 17.8}}, "structure": {"cell": {"a": 8.198, "b": 20.375, "c": 10.547, "beta": 108.9}, "sites": [["K", "4a", 0.0039, 0.0834, 0.0042], ["B", "4a", 0.0678, 0.3792, 0.9044], ["S", "4a", 0.1638, 0.3514, 0.6902], ["S", "4a", 0.3415, 0.0204, 0.3581], ["S", "4a", 0.3576, 0.4082, 0.1045], ["S", "4a", 0.4071, 0.2242, 0.4675], ["Cl", "4a", 0.0695, 0.1461, 0.6269], ["Cl", "4a", 0.1645, 0.246, 0.3521], ["Cl", "4a", 0.4298, 0.1751, 0.0608], ["Cl", "4a", 0.4723, 0.0465, 0.7881], ["O", "4a", 0.1126, 0.3986, 0.7859], ["O", "4a", 0.2183, 0.3608, 0.0199], ["O", "4a", 0.235, 0.0565, 0.2457], ["O", "4a", 0.2439, 0.2936, 0.7576], ["O", "4a", 0.2652, 0.0136, 0.9428], ["O", "4a", 0.2453, 0.39, 0.6153], ["O", "4a", 0.3407, 0.4155, 0.2343], ["O", "4a", 0.3687, 0.4652, 0.029], ["O", "4a", 0.4004, 0.1895, 0.5829], ["O", "4a", 0.4555, 0.1782, 0.3689], ["O", "4a", 0.4866, 0.064, 0.4475], ["O", "4a", 0.5045, 0.2835, 0.4829]], "relaxed_in": "r²SCAN", "starting_structure": "a calculated one from the Materials Project"}, "ground_state": {"method": "r²SCAN", "program": "our DFT code", "energy_above_hull_meV_per_atom": 5, "magnetic_order": "none"}, "notes_on_the_results": {"notes": ["The basins leave out 8% of the cell, where the density is under 0.001 electrons per bohr³."]}, "run_times": {"this_property": ["Our DFT code, r²SCAN single point with Bader charges (44 atoms, 48 k-points): 56 s on 16 vCPUs (AMD EPYC)."]}}